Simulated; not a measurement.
{"film": "amorphous In–Zn oxide (In:Zn = 1:1)", "defect": "one added H", "method": "Plane-wave PAW DFT in VASP 6.6.1, with the potentials In_d, Ga_d_GW, Zn, O and H, at 450 eV, in a periodic amorphous cell of about 72 metal atoms, made self-consistent at the one k-point (¼, ¼, ¼). Each run begins with a rough one in PBEsol, which in a charged cell gives a BRMIX warning, as it starts from neutral atoms. Every run is a single point at a structure that r²SCAN relaxed in our DFT code, in a cell that a learned potential had quenched. A defect's structure is a minimum from a search about one site. It needn't be the lowest there, nor its charge the stable one. The cell has one defect for about 100 O, and a uniform background cancels any charge. Its O are matched to the perfect film's by the least movement, which also names any vacant site, and a distance from the defect is from the nearest of that site and its H. r²SCAN and LAK are meta-GGAs, and HSE06 is a screened hybrid. A quadrupole coupling, as NMR sees it, is C_Q = eQV_zz/h, where V_zz is the largest principal value in size of the electric field gradient at the nucleus, with the atoms at rest and no spin. η is that tensor's asymmetry, from 0 to 1, and near 1 the sign of C_Q means little. Q is 2.85783 for ²H, −25.58 for ¹⁷O, 772 for ¹¹⁵In, 107 for ⁷¹Ga and 122 for ⁶⁷Zn, in mb (Pyykkö, Mol. Phys. 116, 1328, 2018), the last good to 8%. The cores are frozen, so their polarisation is left out. The atoms described are any H, any hydroxyl's O, the nearest metal to any H on metal and, where electrons are trapped, the nearby metal or pair of metals whose spheres gain most s electrons in r²SCAN. Beside an H, those must also match the metals that hold the electrons in our DFT code. If that leaves no O or no metal, the most changed one is added, which is that within 4 Å whose 1s level the defect moves most, up or down. In, Ga and Zn count as bonded to O within 2.65, 2.35 and 2.5 Å, and to H within 2.45, 2.2 and 2.25, and H to O within 1.3.", "film's_making": "The film is modelled by 7 cubic, periodic and stoichiometric cells of 162 atoms, with no surface and no hydrogen of their own. A learned potential cooled each from a melt, at 10 K/ps from 1,900 to 700 K, at no pressure. 5 more of this film's cells were dropped for beginning to crystallise. r²SCAN relaxed the cells to zero pressure, though a cube keeps a shear stress of about 1 GPa, and aged them: it put a vacancy (neutral, and +2) or a proton at each O, or a hydride beside each metal atom, relaxed, undid that and relaxed again, and kept any form that was over 0.04 eV lower with no O–O or metal–metal bond. A wider search can still find lower ones. A sputtered or ALD film isn't made so, and its structure may differ.", "known_errors": "Against PySCF's r²SCAN with all electrons in 11 small molecules, the gradients at In, Ga and Zn were on average 10 to 12% too small with the usual potentials, and 2 to 4% with semicore ones, which free the next s and p shells. With either they were about 4% too small at O, and 3% too large at H. In four cells of amorphous InGaZnO₄, semicore potentials raised In's by 10%, Ga's by 9% and Zn's by 4%. No value here is corrected for that. In five defects' cells with the usual potentials, a cutoff of 600 eV or four k-points moved an element's in r²SCAN by under 1% on average. No larger cell was tried, and no second code has repeated a film.", "lab_check": "Against seven measured couplings of Zn, Ga and O in crystalline oxides and hydroxides, r²SCAN's median miss was 20%, which misses our bar of 15%, LAK's 20% and HSE06's 18%. r²SCAN's were 20 to 26% too small at three Ga, 43% at the one Zn, and up to 17% too large at three O. With semicore potentials, which we tried afterwards, its median miss was 18%. We found none at In or H, or in a film.", "series": "Quadrupole couplings: added H atoms in amorphous In–Zn oxide (In:Zn = 1:1)", "cell": {"name": "cell 3, site 90", "atoms_with_no_defect": "In36 Zn36 O90", "side_Å": 12.68, "film's_density_g/cm³": 6.32}, "charge": "+1", "hydrogen_is": "a hydroxyl", "atoms_within_4_Å_of_the_defect_or_described_below,_by_their_numbers_in_this_cell,_xyz_in_Å": "H 162: 0.00 0.00 0.00; O 90: 0.12 0.93 -0.31; O 88: -0.20 -1.64 0.07; Zn 66: -1.41 0.48 -1.91; In 34: 2.32 0.81 -0.43; Zn 64: -0.95 2.34 0.66; In 31: -2.10 -1.25 0.92; O 144: 2.08 0.22 1.71; In 0: 0.93 -1.50 2.08; In 32: 0.69 -1.92 -2.01; O 130: -2.78 -0.36 -0.83; O 81: 2.43 -1.17 -1.16; O 129: -1.04 -1.25 2.71; O 102: -0.07 -0.41 -3.14; O 131: -0.76 2.09 2.59; Zn 46: 1.21 1.66 2.89; O 114: -1.04 2.29 -2.53; O 143: -2.78 2.39 -0.05; O 105: 2.24 1.64 -2.57; O 151: 1.56 -3.35 0.90; In 35: -0.48 -3.90 0.29; O 86: 0.17 3.91 0.42", "nuclei": [{"nucleus": "²H of atom 162", "is": "a hydroxyl's H", "neighbours_(and_how_many_O_each_metal_has)": "nearest O at 0.990 and 1.66 Å; its O has Zn at 2.02 Å (4 O), In at 2.21 Å (6 O), Zn at 2.27 Å (5 O)", "C_Q_MHz": {"r²SCAN": 0.214, "LAK": 0.211, "HSE06": 0.215}, "η": {"r²SCAN": 0.08, "LAK": 0.09, "HSE06": 0.08}}, {"nucleus": "¹⁷O of atom 90", "is": "a hydroxyl's O", "neighbours_(and_how_many_O_each_metal_has)": "Zn at 2.02 Å (4 O), In at 2.21 Å (6 O), Zn at 2.27 Å (5 O); H at 0.990 Å", "from_the_defect_Å": 0.99, "in_the_perfect_film": "Zn at 1.98 Å (4 O), Zn at 2.00 Å (4 O), In at 2.14 Å (6 O), Zn at 2.16 Å (4 O)", "moved_from_there_Å": 0.77, "in_the_perfect_film_in_r²SCAN": {"C_Q_MHz": -2.14, "η": 0.9}, "C_Q_MHz": {"r²SCAN": 4.51, "LAK": -4.67, "HSE06": 4.62}, "η": {"r²SCAN": 0.92, "LAK": 0.95, "HSE06": 0.88}}, {"nucleus": "⁶⁷Zn of atom 66", "is": "the most changed metal within 4 Å", "neighbours": "O at 1.94, 1.94, 2.03, 2.25 and 2.27 Å; nearest metal Zn at 2.94 Å", "from_the_defect_Å": 2.42, "in_the_perfect_film": "O at 1.93, 1.95, 2.00 and 2.04 Å; nearest metal In at 3.01 Å", "moved_from_there_Å": 0.3, "in_the_perfect_film_in_r²SCAN": {"C_Q_MHz": -16.1, "η": 0.37}, "C_Q_MHz": {"r²SCAN": -22.6, "LAK": -23.1, "HSE06": -23.5}, "η": {"r²SCAN": 0.78, "LAK": 0.79, "HSE06": 0.77}}], "other_atoms_within_4_Å": {"columns": "the atom (and its neighbours), its distance from the defect in Å, C_Q in MHz in the perfect film in r²SCAN, the same here in r²SCAN, LAK and HSE06, and η here in r²SCAN", "rows": ["O 88 (In4) 1.66 -1.95 1.26 1.23 -1.34 0.99", "In 34 (6 O) 2.50 -102 110 110 116 0.77", "Zn 64 (4 O) 2.61 19.1 -9.9 -10.2 -10.2 0.87", "In 31 (5 O) 2.62 286 264 263 280 0.55", "O 144 (In3Zn) 2.70 -1.92 -2.18 -2.11 -2.29 0.70", "In 0 (5 O) 2.73 184 178 177 188 0.35", "In 32 (5 O) 2.86 -118 102 101 107 0.68", "O 130 (In2Zn2) 2.92 2.78 2.55 2.37 2.69 0.11", "O 81 (In3, was In3Zn) 2.93 -2.78 4.12 3.81 4.37 0.57", "O 129 (In2Zn) 3.16 -3.65 -3.74 -3.52 -3.96 0.94", "O 102 (In3Zn) 3.17 2.22 -2.25 -2.10 -2.44 0.73", "O 131 (Zn4) 3.41 2.43 2.57 2.47 2.61 0.20", "Zn 46 (4 O) 3.55 -15.0 -14.6 -14.8 -15.1 0.51", "O 114 (InZn3) 3.57 -3.04 3.12 2.93 3.24 0.83", "O 143 (InZn3) 3.66 -2.11 -2.06 -2.01 -2.04 0.90", "O 105 (In3Zn) 3.79 3.06 2.11 1.98 2.20 0.81", "O 151 (In4) 3.80 1.77 1.55 1.40 1.65 0.54", "In 35 (6 O) 3.94 155 149 146 157 0.81", "O 86 (InZn3) 3.94 2.38 -3.56 -3.43 -3.67 0.26"]}, "run_times": ["r²SCAN ground state, with core levels and field gradients, in VASP, 2 runs (162 to 163 atoms): 647 to 1,014 s each on 16 vCPUs (AMD EPYC).", "LAK ground state, with core levels and field gradients, in VASP (163 atoms): 1,004 s on 16 vCPUs (Intel Xeon).", "HSE06 ground state, with core levels and field gradients, in VASP (163 atoms): 3,206 s on 16 vCPUs (AMD EPYC)."]}